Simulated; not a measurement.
{"formula": "TiMn4Ga", "space_group": "C2/m", "property": "relaxed structure and formation energy", "method": {"name": "r²SCAN", "program": "dft", "known_error": "On magnetic metals in our tests, it missed measured formation enthalpies by 0.08 eV per atom and volumes by 2% on average. Its competing phases and elements may have used any of our builds. Put on one zero, their energies agreed within 0.13 meV per atom in nine of ten, but about one magnetic run in fifty ended in another state."}, "notes": ["A learned potential took the relaxation's first steps, and DFT finished it. No distortion of lower symmetry was looked for, except any that an order of spins or orbitals brings, so the crystal may be unstable against one.", "The hull is built from a list of measured and predicted phases of these elements, in the same method. Most of those were relaxed by a learned potential and then loosely by DFT, which in a few left the potential's cell as it was.", "In our tests the cohesive energies of 22 transition metals missed by 0.4 eV per atom on average, and a compound carries its elements' errors in proportion.", "The states at the Fermi level are averaged over about 0.1 eV.", "A label such as Mn1 counts that element's sites, in the structure's order.", "The formation energy is relative to ω-Ti (lower in r²SCAN than its usual form), antiferromagnetic δ-Mn (lower in r²SCAN than its usual form) and α-Ga.", "Our list of phases has no other structure of this formula, so none was compared.", "r²SCAN can give a metal moments that are too large, or that the real one lacks, and can choose the wrong order.", "r²SCAN's large moments on Mn made several metals' volumes over 5% too large in our tests."], "caution": "Some of these results are doubtful; see the notes after them.", "values": {"formation_energy_eV_per_atom": -0.154, "energy_above_hull_meV_per_atom": 36, "cohesive_energy_eV_per_atom": 3.56, "band_gap_eV": 0.0, "states_at_fermi_level_per_eV_per_atom": 0.74, "unenhanced_sommerfeld_coefficient_mJ_per_K2_per_mol_of_atoms": 1.75, "density_g_per_cm3": 6.4, "volume_Å3_per_atom": 14.58, "magnetic_order": "antiferromagnetic", "kind_of_order_is_decided_in_this_method": false, "net_moment_μB_per_formula_unit": 0.0, "dimensions_of_bonding": 3, "is_polar": false, "nearest_neighbours_Å": {"Mn–Ga": 2.64, "Mn–Mn": 2.64, "Ti–Ga": 2.72}, "neighbours": {"Ti": "2 Ga at 2.72 Å and 10 Mn (2 at 2.73, 4 at 2.76 and 4 at 2.78 Å) [cuboctahedron]", "Mn1": "7 Mn at 2.71 to 2.82 Å, 2 Ga at 2.73 Å and 3 Ti (1 at 2.73 and 2 at 2.76 Å) [cuboctahedron]", "Mn2": "3 Ga (1 at 2.64 and 2 at 2.80 Å), 7 Mn at 2.64 to 2.82 Å and 2 Ti at 2.78 Å [cuboctahedron]", "Ga": "10 Mn (2 at 2.64, 4 at 2.73 and 4 at 2.80 Å) and 2 Ti at 2.72 Å [cuboctahedron]"}, "shortest_distances_of_other_pairs_Å": {"Ti–Ti": 3.98, "Ga–Ga": 3.98}, "lowest_mixture_of_other_formulas": [{"formula": "Mn", "share_of_atoms": 0.5}, {"formula": "Ti4MnGa3", "space_group": "I4/mcm", "share_of_atoms": 0.333, "formation_energy_eV_per_atom": -0.485, "structure_is_from": "our own calculations"}, {"formula": "Mn3Ga", "space_group": "I4/mmm", "share_of_atoms": 0.167, "formation_energy_eV_per_atom": -0.172, "structure_is_from": "the Materials Project"}], "energy_above_that_mixture_meV_per_atom": 36}, "structure": {"cell": {"a": 8.65, "b": 3.981, "c": 5.438, "beta": 110.91}, "sites": [["Ti", "2a", 0, 0, 0], ["Mn", "4i", 0.3379, 0, 0.1638], ["Mn", "4i", 0.3262, 0, 0.6563], ["Ga", "2c", 0, 0, 0.5]], "relaxed_in": "r²SCAN", "before_relaxation": {"source": "a calculated one from the Alexandria database", "space_group": "C2/m", "cell": {"a": 9.37, "b": 2.882, "c": 5.589, "beta": 107.37}, "sites": [["Ti", "2a", 0, 0, 0], ["Mn", "4i", 0.3241, 0, 0.1625], ["Mn", "4i", 0.3235, 0, 0.6596], ["Ga", "2c", 0, 0, 0.5]]}}, "notes_on_the_results": {"notes": ["The crystal's relaxation moved far from the starting structure.", "The magnetic order is undecided, since the lowest states are too close to rank with confidence."]}, "run_times": {"relaxation_and_ground_state": ["The learned potential PET-OMat, first guess at the structure, which DFT may not use (6 atoms): 11 s on 4 vCPUs (AMD EPYC).", "r²SCAN single point, 3 runs (6 atoms, spin-polarised): from 26 s (128 k-points) to 60 s (480 k-points, light settings) on 4 vCPUs (AMD EPYC), summing to 2.4 min.", "r²SCAN single point, 4 runs (6 atoms, spin-polarised, light settings): from 21 s (576 k-points) to 25 s (784 k-points) on 16 vCPUs (AMD EPYC), summing to 92 s.", "r²SCAN relaxation, 10 runs (spin-polarised): from 18 s (6 atoms, 480 k-points, 7 steps) to 2.1 min (12 atoms, 252 k-points, 14 steps) on 16 vCPUs, summing to 8.6 min.", "r²SCAN single point, 11 runs (6 atoms, spin-polarised, light settings): from 17 s to 40 s (both of those: 486 k-points) on 4 vCPUs (AMD EPYC), summing to 4.8 min.", "r²SCAN single point, 32 runs (spin-polarised, light settings): from 9 s (12 atoms, 243 k-points) to 25 s (12 atoms, 288 k-points) on 16 vCPUs, summing to 8.9 min.", "r²SCAN single point with band energies, 2 runs (12 atoms, 594 k-points, bands at 325 k-points, spin-polarised): 73 to 84 s each on 16 vCPUs.", "Together these used 6.3 vCPU-hours."]}}